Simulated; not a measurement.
{"formula": "SrMgF4", "space_group": "Cmc2_1", "property": "infrared spectrum", "method": {"name": "r²SCAN, from the harmonic vibrations at Γ and the Born charges", "program": "dft", "known_error": "In our tests of r²SCAN on 200 measured infrared and Raman lines of 41 crystals, half of the frequencies were within 1.6% and nine in ten within 7%, soft ones worst, but no intensity was compared with a measurement."}, "notes": ["By symmetry, the optical modes are 6A2, seen in Raman spectra alone; and 11A1 + 5B1 + 11B2, seen in both Raman and infrared spectra.", "Only a few kinds of bond are examined in naming a mode's motion, so it may also stretch others.", "The lines are at their harmonic, transverse frequencies. Stability away from Γ wasn't calculated. Intensities are areas, averaged over directions and for a mole of the formula as it's written. A relative one has the largest as 100, and is null where symmetry forbids the line. Brackets give the direction of the field that is absorbed. Only the main shares of the kinetic energy are given.", "The remaining notes are on the crystal's structure and ground state.", "The gap of a halide in r²SCAN is typically 25 to 35% too narrow, by our tests."], "values": {"infrared_active_lines": 27, "strongest_line_cm-1": 290, "its_intensity_km_per_mol": 230, "total_intensity_km_per_mol": 1426, "highest_polar_longitudinal_frequency_cm-1": 575, "lines": [{"frequency_cm-1": 61, "symmetry": "B2 (∥ b)", "relative_intensity": 29, "raman_active": true, "kinetic_energy": "Sr 51%, F 45%"}, {"frequency_cm-1": 93, "symmetry": "A1 (∥ c)", "relative_intensity": 5, "raman_active": true, "kinetic_energy": "Sr 84%, F 15%"}, {"frequency_cm-1": 103, "symmetry": "A2", "relative_intensity": null, "raman_active": true, "kinetic_energy": "Sr 81%"}, {"frequency_cm-1": 121, "symmetry": "B2 (∥ b)", "relative_intensity": 12, "raman_active": true, "kinetic_energy": "F 67%, Sr 24%"}, {"frequency_cm-1": 128, "symmetry": "A1 (∥ c)", "relative_intensity": 13, "raman_active": true, "kinetic_energy": "F 75%, Sr 15%"}, {"frequency_cm-1": 135, "symmetry": "B1 (∥ a)", "relative_intensity": 22, "raman_active": true, "kinetic_energy": "F 54%, Sr 34%"}, {"frequency_cm-1": 172, "symmetry": "A1 (∥ c)", "relative_intensity": 11, "raman_active": true, "kinetic_energy": "F 82%"}, {"frequency_cm-1": 178, "symmetry": "B2 (∥ b)", "relative_intensity": 12, "raman_active": true, "kinetic_energy": "Sr 59%, F 40%"}, {"frequency_cm-1": 192, "symmetry": "A1 (∥ c)", "relative_intensity": 39, "raman_active": true, "kinetic_energy": "F 71%, Sr 23%"}, {"frequency_cm-1": 192, "symmetry": "A2", "relative_intensity": null, "raman_active": true, "kinetic_energy": "F 92%"}, {"frequency_cm-1": 196, "symmetry": "B2 (∥ b)", "relative_intensity": 0, "raman_active": true, "kinetic_energy": "F 92%"}, {"frequency_cm-1": 202, "symmetry": "A2", "relative_intensity": null, "raman_active": true, "kinetic_energy": "F 51%, Mg 38%"}, {"frequency_cm-1": 225, "symmetry": "A1 (∥ c)", "relative_intensity": 0, "raman_active": true, "kinetic_energy": "F 93%"}, {"frequency_cm-1": 225, "symmetry": "B2 (∥ b)", "relative_intensity": 0, "raman_active": true, "kinetic_energy": "F 82%"}, {"frequency_cm-1": 229, "symmetry": "B1 (∥ a)", "relative_intensity": 24, "raman_active": true, "kinetic_energy": "F 77%, Sr 18%"}, {"frequency_cm-1": 235, "symmetry": "A2", "relative_intensity": null, "raman_active": true, "kinetic_energy": "F 93%"}, {"frequency_cm-1": 265, "symmetry": "A1 (∥ c)", "relative_intensity": 2, "raman_active": true, "kinetic_energy": "F 86%"}, {"frequency_cm-1": 283, "symmetry": "B1 (∥ a)", "relative_intensity": 0, "raman_active": true, "kinetic_energy": "F 98%"}, {"frequency_cm-1": 290, "symmetry": "B1 (∥ a)", "relative_intensity": 100, "raman_active": true, "kinetic_energy": "F 61%, Mg 38%"}, {"frequency_cm-1": 299, "symmetry": "B2 (∥ b)", "relative_intensity": 13, "raman_active": true, "kinetic_energy": "F 84%"}, {"frequency_cm-1": 301, "symmetry": "A2", "relative_intensity": null, "raman_active": true, "kinetic_energy": "F 83%"}, {"frequency_cm-1": 317, "symmetry": "B2 (∥ b)", "relative_intensity": 10, "raman_active": true, "kinetic_energy": "F 82%, Mg 15%"}, {"frequency_cm-1": 321, "symmetry": "A1 (∥ c)", "relative_intensity": 0, "raman_active": true, "kinetic_energy": "F 82%, Mg 16%"}, {"frequency_cm-1": 345, "symmetry": "A1 (∥ c)", "relative_intensity": 46, "raman_active": true, "kinetic_energy": "F 72%, Mg 27%"}, {"frequency_cm-1": 354, "symmetry": "A1 (∥ c)", "relative_intensity": 28, "raman_active": true, "kinetic_energy": "F 70%, Mg 28%"}, {"frequency_cm-1": 374, "symmetry": "B2 (∥ b)", "relative_intensity": 41, "raman_active": true, "kinetic_energy": "F 83%, Mg 15%"}, {"frequency_cm-1": 413, "symmetry": "B2 (∥ b)", "relative_intensity": 30, "raman_active": true, "kinetic_energy": "F 73%, Mg 27%", "motion": "stretches Mg–F"}, {"frequency_cm-1": 454, "symmetry": "B2 (∥ b)", "relative_intensity": 1, "raman_active": true, "kinetic_energy": "Mg 59%, F 40%", "motion": "stretches Mg–F"}, {"frequency_cm-1": 476, "symmetry": "A1 (∥ c)", "relative_intensity": 51, "raman_active": true, "kinetic_energy": "F 55%, Mg 44%", "motion": "stretches Mg–F"}, {"frequency_cm-1": 501, "symmetry": "A2", "relative_intensity": null, "raman_active": true, "kinetic_energy": "F 68%, Mg 32%", "motion": "stretches Mg–F"}, {"frequency_cm-1": 501, "symmetry": "A1 (∥ c)", "relative_intensity": 17, "raman_active": true, "kinetic_energy": "F 59%, Mg 41%", "motion": "stretches Mg–F"}, {"frequency_cm-1": 503, "symmetry": "B1 (∥ a)", "relative_intensity": 69, "raman_active": true, "kinetic_energy": "F 69%, Mg 31%", "motion": "stretches Mg–F"}, {"frequency_cm-1": 518, "symmetry": "B2 (∥ b)", "relative_intensity": 45, "raman_active": true, "kinetic_energy": "F 71%, Mg 28%", "motion": "stretches Mg–F"}]}, "structure": {"cell": {"a": 3.942, "b": 14.403, "c": 5.61}, "sites": [["Sr", "4a", 0, 0.1578, 0], ["Mg", "4a", 0, 0.4156, 0.0532], ["F", "4a", 0, 0.0844, 0.5743], ["F", "4a", 0, 0.2984, 0.2457], ["F", "4a", 0, 0.3384, 0.7684], ["F", "4a", 0, 0.4659, 0.3888]], "relaxed_in": "r²SCAN", "starting_structure": "a measured one from the Crystallography Open Database"}, "ground_state": {"method": "r²SCAN", "program": "dft", "energy_above_hull_meV_per_atom": 18, "magnetic_order": "none"}, "notes_on_the_results": {"notes": ["The Born charges, as means over directions and each element's atoms, are 2.43 for Sr, 1.98 for Mg and −1.10 for F."]}, "run_times": {"this_property": ["r²SCAN DFPT Γ-point phonons, permittivity and Born charges with their ground state (12 atoms, 60 k-points, further k-points of its own for the field's response): 22 s on 16 vCPUs (AMD EPYC)."]}}